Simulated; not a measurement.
{"formula": "AgB2S4O16", "space_group": "P-1", "property": "magnetic ordering temperature, exchange couplings and magnons", "method": {"name": "r²SCAN fit to collinear orders' energies, with a classical Monte Carlo", "program": "The DFT code and UppASD 6.0.2", "known_error": "Our tests had too few crystals with such spins to give its error."}, "notes": ["These values belong to the calculated collinear order, which may well not be the real one, and another order would have others.", "The couplings are from the energies of collinear orders, with the relaxed crystal held. 14 runs were made, in cells of up to 46 atoms. The k-meshes have 32 to 45 points.", "The model leaves out anisotropy, which can hold a collinear order against a small gain.", "The Curie–Weiss temperature is much rougher than an ordering temperature, and can have the wrong sign where couplings compete.", "A coupling's neighbours are the number of such pairs that an atom of its first site has, on average.", "With the same couplings, quantum spins S would have mean-field and Curie–Weiss temperatures (S + 1)/S times as large as these classical ones.", "The remaining notes are on the crystal's structure and ground state.", "r²SCAN can choose the wrong magnetic order, or give one to a crystal that really has none."], "caution": "Some of these results are doubtful; see the notes after them.", "structure": {"cell": {"a": 5.533, "b": 7.157, "c": 8.347, "alpha": 74.27, "beta": 69.74, "gamma": 85.89}, "sites": [["Ag", "1a", 0, 0, 0], ["B", "2i", 0.1031, 0.2705, 0.4766], ["S", "2i", 0.0865, 0.4361, 0.7351], ["S", "2i", 0.2686, 0.9943, 0.2981], ["O", "2i", 0.0804, 0.0784, 0.2137], ["O", "2i", 0.0769, 0.7063, 0.1082], ["O", "2i", 0.1152, 0.4334, 0.3237], ["O", "2i", 0.1668, 0.7965, 0.429], ["O", "2i", 0.2174, 0.3328, 0.5888], ["O", "2i", 0.2772, 0.5375, 0.7574], ["O", "2i", 0.2793, 0.1198, 0.4172], ["O", "2i", 0.478, 0.0326, 0.8117]], "relaxed_in": "r²SCAN", "starting_structure": "a guess, made by putting other elements into another crystal's structure, and relaxing or resizing it with learned potentials"}, "values": {"curie_temperature_K": null, "mean_field_temperature_K": null, "curie_weiss_temperature_K": -1.2, "model_keeps_the_order": false, "magnon_bandwidth_meV": null, "mean_spins_with_what_they_induce_μB": {"Ag": 1.0}, "chief_couplings": [{"pair": "Ag–Ag", "distance_Å": 5.53, "neighbours": 2, "J_meV": -0.01}, {"pair": "Ag–Ag", "distance_Å": 7.16, "neighbours": 2, "J_meV": -0.09}, {"pair": "Ag–Ag", "distance_Å": 8.26, "neighbours": 2, "J_meV": 0.0}, {"pair": "Ag–Ag", "distance_Å": 8.35, "neighbours": 2, "J_meV": 0.01}, {"pair": "Ag–Ag", "distance_Å": 9.41, "neighbours": 2, "J_meV": -0.06}]}, "ground_state": {"method": "r²SCAN", "program": "dft", "energy_above_hull_meV_per_atom": 0, "magnetic_order": "ferromagnetic", "kind_of_order_is_decided_in_this_method": false}, "notes_on_the_results": {"notes": ["They are fitted to E = −Σ J e·e over pairs of unit vectors, so a positive J favours parallel spins. There are 6 couplings, out to 9.4 Å, which take in those of longer bonds. Of the couplings, 1 is too small to tell from none, and taken as none. The fit has no separate term for one bond within that reach. The fit misses the energies by 0.00 meV per spin, where those energies span 0.32 meV per spin. Divalent silver is like divalent copper, for which KCuF₃ came out over four times too warm, and it has hardly been tested here. One of the orders lies 0.32 meV per spin below the calculated order.", "All of one atom's couplings add up to: Ag −0.31 meV.", "Cooled in UppASD, the model ends in another collinear order, 0.32 meV per spin below this order. In that state the Ag–Ag pairs at 7.16 Å that are parallel in this order have a mean cosine of −1.00, and the Ag–Ag pairs at 9.41 Å that are parallel in this order have a mean cosine of −1.00.", "In a classical Monte Carlo (UppASD) the cooled state orders at 0.79 K, against 1.3 K in mean field. Since that state isn't the collinear order that was calculated, neither of its temperatures is given as a value. The order's stiffness depends on distant couplings, which stand in for all longer ones, so the Monte Carlo's figure is rough.", "The remaining notes are on the crystal's structure and ground state.", "The magnetic order is undecided, since the lowest states are too close to rank with confidence.", "The gap depends on the order: in r²SCAN and on the same k-points, another state, with opposed spins and no net moment, has a gap that is 0.06 eV wider.", "Without a U, the gap in r²SCAN of a compound with moments on an open d shell can be several times too narrow."]}, "run_times": {"this_property": ["r²SCAN single point, 14 runs (46 atoms, spin-polarised): from 16 s (32 k-points) to 36 s (36 k-points) on 16 vCPUs, summing to 5.9 min.", "UppASD, classical Heisenberg Monte Carlo temperature scan with the model's ground state (1 spin and 5 couplings per cell, supercells of some thousands of spins): 28 s on 16 vCPUs (AMD EPYC).", "Together these used 1.7 vCPU-hours."]}}